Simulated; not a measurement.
{"formula": "Sr6Rh5O15", "space_group": "R32", "property": "core-level shift in X-ray photoemission", "of": {"line": "Sr 3d", "reference": "strontium, in space group 225"}, "method": {"name": "r²SCAN without spin–orbit coupling, with a core electron taken out of one atom in a supercell of 104 atoms, and the valence electrons relaxed (ΔSCF). Our own script subtracts the reference crystal's result", "program": "VASP 6.6.1, with our DFT code and pydefect 0.10.1 for a charged supercell's images", "known_error": "Our only tests on magnets were ten lines of Fe, Co, Ni, NiO, Co₃Sn₂S₂, CuBi₂O₄ and VN (to which r²SCAN gives moments), of which divalent Cu's lay 1.5 eV below the measured one, and the others from 0.7 below to 0.4 above, while in ionic oxides without moments most lines were about 1 eV too high."}, "notes": ["The hole leaves the supercell charged. The screening part includes a correction of +0.22 eV for its periodic images, with the electrons' permittivity of 4.9 to 22.0 that our DFT code gives in PBEsol+U.", "Counted from the valence band's top, as the known error's measurements of such crystals are too, a shift tells as much of that top as of the atom's charge. Counted from the Fermi level, as most spectra are, the line would lie higher by up to that top's real distance from the conduction band. The top is r²SCAN's, whose error differs between kinds of state, so a small shift between two crystals with unlike tops may be the functional's.", "The sites of Sr are numbered as the structure lists them, and a value without a site is the mean over its atoms.", "A positive shift is a higher binding energy than the reference's. The initial-state part is from the level's depth in the ground state, and the screening part is positive where the hole is screened less well than in the reference. Satellites, vibrations and surfaces are left out.", "The level's depth is from the crystal's own cell, and the screening part from two runs of the supercell with the same settings, with the hole and without. There the hole's atom is a species of its own, and the others may have softer PAW files.", "The reference was calculated at its measured structure.", "The remaining notes are on the crystal's structure and ground state.", "r²SCAN can choose the wrong magnetic order, or give one to a crystal that really has none."], "caution": "The crystal's structure or ground state is in some doubt; see the notes after the results.", "structure": {"cell": {"a": 9.666, "c": 13.062}, "sites": [["Sr", "9d", 0.6443, 0, 0], ["Sr", "9e", 0.3187, 0, 0.5], ["Rh", "3a", 0, 0, 0], ["Rh", "6c", 0, 0, 0.2083], ["Rh", "6c", 0, 0, 0.4029], ["O", "9e", 0.8361, 0, 0.5], ["O", "18f", 0.0177, 0.1744, 0.6917], ["O", "18f", 0.043, 0.872, 0.1073]], "relaxed_in": "r²SCAN", "starting_structure": "a calculated one from the Materials Project"}, "values": {"binding_energy_from_the_valence_band_top_eV": 132.47, "binding_energy_shift_eV": -1.73, "initial_state_part_eV": -3.1, "screening_part_eV": 1.37, "binding_energy_from_the_valence_band_top_by_site_eV": {"Sr1": 132.41, "Sr2": 132.52}, "binding_energy_shift_by_site_eV": {"Sr1": -1.79, "Sr2": -1.68}, "initial_state_part_by_site_eV": {"Sr1": -3.16, "Sr2": -3.04}, "screening_part_by_site_eV": {"Sr1": 1.37, "Sr2": 1.37}, "counted_from": "the valence band's top", "reference_counted_from": "the Fermi level"}, "ground_state": {"method": "r²SCAN", "program": "our DFT code", "energy_above_hull_meV_per_atom": 0, "magnetic_order": "antiferromagnetic"}, "notes_on_the_results": {"notes": ["The spins were started in the crystal's antiferromagnetic order. The reference, strontium, is calculated with no moments allowed, so any shift includes what the moments themselves do.", "The remaining notes are on the crystal's structure and ground state.", "In its magnetic order, a distortion shifts atoms by up to 0.04 Å, which is averaged out in the structure that is given.", "Without a U, the gap in r²SCAN of a compound with moments on an open d shell can be several times too narrow.", "The ground state leaves out spin–orbit coupling, which is strong on Rh, and can change or remove the moments, and with them the order and any gap."]}, "run_times": {"this_property": ["Our DFT code, PBEsol+U DFPT permittivity and Born charges with their ground state (52 atoms, 48 k-points, further k-points of its own for the field's response, spin-polarised): 9.4 min on 16 vCPUs (Intel Xeon).", "pydefect, image-charge correction: 1 s on 4 vCPUs (AMD EPYC).", "Its runs, timed or not, include those on its reference."]}}